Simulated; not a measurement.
{"formula": "PdPt4", "space_group": "Immm", "property": "magnetic ground state among collinear orders", "method": {"name": "r²SCAN", "program": "dft", "known_error": "On metals with no moment on V to Ni or in an f shell in our tests, it told rightly whether a magnet has a net moment or is an antiferromagnet in 4 of 7, gave moments to 7 of 18 that have no magnetic order, and made weak magnets' moments several times too large. Its competing phases and elements may have used one too. Put on one zero, their energies agreed within 0.13 meV per atom in nine of ten, but about one magnetic run in fifty ended in another state."}, "notes": ["The moments are spins alone, and a site's is that within a sphere whose radius is about 0.4 of its atom's shortest bond.", "A label such as Pt1 counts that element's sites, in the structure's order."], "caution": "Some of these results are doubtful; see the notes after them.", "structure": {"cell": {"a": 2.776, "b": 3.945, "c": 13.893}, "sites": [["Pd", "2a", 0, 0, 0], ["Pt", "4i", 0, 0, 0.2002], ["Pt", "4i", 0, 0, 0.4007]], "relaxed_in": "r²SCAN", "starting_structure": "a calculated one from the Alexandria database"}, "values": {"magnetic_order": "ferromagnetic", "kind_of_order_is_decided_in_this_method": false, "net_moment_μB_per_formula_unit": 1.34, "magnetisation_T": 0.21, "site_moments_μB": {"Pd": 0.22, "Pt1": 0.31, "Pt2": 0.28}, "spin_polarisation_at_fermi_level_percent": -17, "list_of_orders": [{"order": "parallel spins", "energy_meV_per_magnetic_atom": 0}, {"order": "no moments", "energy_meV_per_magnetic_atom": 0.3}]}, "ground_state": {"method": "r²SCAN", "program": "dft", "energy_above_hull_meV_per_atom": 6}, "notes_on_the_results": {"notes": ["By their coarse meshes of k-points, the list's energies can be several meV off.", "The polarisation is averaged over about 0.1 eV, and is negative since it favours the minority spin.", "The magnetic order is undecided, since the lowest states are too close to rank with confidence. One of them has no moments, and the values are for another. DFT often gives a metal weak moments that the real one lacks, so this one's may not be real.", "This is the lowest state found from 27 collinear starts. The list's distances and energies, per Pd or Pt atom, are from rougher runs with fewer k-points, on the structure relaxed from parallel spins. With the two compared states relaxed and with the full k-points, the best other state lies 1.8 meV per Pd or Pt atom higher.", "Its bands and formation energy have no values with spin–orbit coupling, since the further runs for that didn't find the crystal's magnetic state again.", "The ground state leaves out spin–orbit coupling, which is strong on Pt, and can change or remove the moments, and with them the order and any gap."]}}